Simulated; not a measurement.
{"formula": "Pt3In0.75Mn0.25", "space_group": "Pm-3m", "property": "random alloy", "of": {"alloy": "Pt3In1-xMnx", "x": 0.25}, "method": {"name": "r²SCAN on a special quasirandom cell of 64 atoms, at 0 K and without the entropy of mixing", "program": "The DFT code, and icet 4.0 for the arrangement", "known_error": "We have no test on such alloys, and in our tests on eight alloys of two metals, the mixing energy missed the measured or fitted one by 17 meV per atom on average, and by 48 in Cu–Au."}, "notes": ["In our tests on metals, r²SCAN made strong magnets' moments 14% too large on average, and gave moments to many that have no magnetic order, which can also shift a mixing energy.", "The cell holds only 4 Mn atoms, so it is a rough stand-in for a random alloy.", "The distances are means over each shared site's 12 nearest atoms."], "caution": "Some of these results are doubtful; see the notes after them.", "structure": {"cell": {"a": 3.991}, "sites": [["Pt", "3c", 0, 0.5, 0.5], [{"In": 0.75, "Mn": 0.25}, "1a", 0, 0, 0]], "relaxed_in": "r²SCAN", "starting_structure": "one between the relaxed Pt3In and MnPt3, both begun in the structure of Pt3In, which is a measured one from the Crystallography Open Database"}, "values": {"mixing_energy_meV_per_atom": 9.7, "interaction_parameter_eV_per_shared_site": 0.207, "formation_energy_eV_per_atom": -0.444, "net_spin_moment_μB_per_atom": 0.3, "mean_sizes_of_spin_moments_in_atomic_spheres_μB": {"Pt": 0.06, "Mn": 4.14}, "density_g_per_cm3": 17.9, "volume_Å3_per_atom": 15.89, "volume_above_vegards_law_percent": 0.2, "mean_nearest_neighbour_distances_Å": {"Pt–In": 2.83, "Pt–Mn": 2.79}}, "ground_state": {"method": "r²SCAN", "program": "dft", "energy_above_hull_meV_per_atom": 10}, "notes_on_the_results": {"notes": ["The mixing energy takes the end members on the cell's own k-points, and would be 9.8 meV per atom with them on their usual meshes. In our tests on small cells of metals, the k-points left errors of up to 4 meV per atom in the mixing energy.", "The cell's spins were started in the ferromagnetic order that was found for MnPt3. No other start was tried, so a lower state may exist, and a real alloy's spins may be disordered. The mixing energy is taken from each end member's own lowest state, which for Pt3In has no moments.", "The structure is the supercell's average, in Pt3In's symmetry, and the atoms lie up to 0.06 Å from its sites. A learned potential took the relaxation's first steps, and DFT finished it.", "The formation energy is relative to fcc Pt, tetragonal In and antiferromagnetic δ-Mn (lower in r²SCAN than its usual form).", "Another structure of this formula, one from Alexandria in space group P4/mmm, lies 4 meV per atom below the crystal, which counts as a tie, and has nearly the same volume."]}, "run_times": {"this_property": ["r²SCAN single point, 20 runs: from 3 s (4 atoms, 500 k-points, light settings) to 55 s (8 atoms, 216 k-points, spin-polarised, light settings) on 4 vCPUs, summing to 4.9 min.", "r²SCAN single point, 2 runs (spin-polarised): 10 s (16 atoms, 256 k-points, light settings) and 23 s (8 atoms, 1,728 k-points) on 16 vCPUs (AMD EPYC).", "r²SCAN single point (64 atoms, 5×5×5 k-mesh, spin-polarised): 2.0 h on 32 vCPUs (AMD EPYC).", "r²SCAN relaxation, 3 runs (4 atoms, 4 steps): from 12 s (9×9×9 k-mesh) to 48 s (3,456 k-points) on 4 vCPUs (AMD EPYC), summing to 74 s.", "r²SCAN relaxation, 2 runs (spin-polarised): 20 s (4 atoms, 3,456 k-points, 4 steps) and 2.0 min (8 atoms, 1,728 k-points, 5 steps) on 16 vCPUs (AMD EPYC).", "r²SCAN relaxation (64 atoms, 60 k-points, spin-polarised, 5 steps): 71 min on 32 vCPUs (AMD EPYC).", "r²SCAN single point with band energies, 2 runs (4 atoms, bands at 140 k-points): 8 s (686 k-points) and 32 s (3,456 k-points, spin-polarised) on 4 vCPUs.", "r²SCAN single point with density of states (4 atoms, 2,000 k-points): 11 s on 4 vCPUs (Intel Xeon).", "r²SCAN+SOC single point with density of states (4 atoms, 2,000 k-points): 18 s on 16 vCPUs (Intel Xeon).", "The learned potential PET-OMat, first guess at the structure, which DFT may not use (4 atoms): 7 s on 4 vCPUs (Intel Xeon).", "The learned potential PET-OMat, relaxations of the shaken end members, with the choice of their supercell (64 atoms): 19 s on 4 vCPUs (AMD EPYC).", "icet and the learned potential PET-OMat, search for a special quasirandom structure, and its relaxation to start DFT from (64 atoms): 17 s on 4 vCPUs (AMD EPYC).", "Together these used 104 vCPU-hours.", "Of these, the runs added for a random alloy's supercell (methods run: r²SCAN, a learned potential) used 103 vCPU-hours.", "A calculation may also rest on runs that weren't added for it.", "Its runs, timed or not, include those on its pure end members."]}}